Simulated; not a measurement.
{"formula": "CrSnMoO6", "space_group": "P4_2nm", "property": "magnetic ordering temperature, exchange couplings and magnons", "method": {"name": "r²SCAN+U (U = 1 eV on Cr and 2.7 eV on Mo) fit to collinear orders' energies, with a classical Monte Carlo", "program": "The DFT code and UppASD 6.0.2", "known_error": "On oxides and fluorides with a U it was mostly too low, and came within a quarter of the measured ordering temperature for 7 of 9 in our first test but only 1 of 11 in a second, where it gave 0.1 to 2 times the measured one, and it was far too high for a ferromagnetic iodide."}, "notes": ["The couplings are from the energies of collinear orders, with the relaxed crystal held. 21 runs were made, in cells of up to 36 atoms. The k-meshes have 24 to 75 points.", "The magnons are from linear spin-wave theory without anisotropy.", "The Curie–Weiss temperature is much rougher than an ordering temperature, and can have the wrong sign where couplings compete.", "A coupling's neighbours are the number of such pairs that an atom of its first site has, on average.", "With a U the couplings and magnons may still be too strong. Classical spins order too low, which can hide that in the temperature.", "The values leave out spin–orbit coupling.", "The remaining notes are on the crystal's structure and ground state.", "The gap in r²SCAN+U may be too narrow, but a U on Mo or W can also open a gap in a crystal that is really a metal.", "r²SCAN+U can choose the wrong magnetic order, or give one to a crystal that really has none."], "caution": "The crystal's structure or ground state is in some doubt; see the notes after the results.", "values": {"curie_temperature_K": 74, "mean_field_temperature_K": 138, "curie_weiss_temperature_K": 88, "model_keeps_the_order": true, "magnon_bandwidth_meV": 107, "spin_wave_stiffness_meV_Å2": 50, "exchange_stiffness_pJ_per_m": 0.81, "mean_spins_with_what_they_induce_μB": {"Cr": 3.0, "Mo": 1.0}, "chief_couplings": [{"pair": "Cr–Mo", "distance_Å": 3.12, "neighbours": 1, "J_meV": 16.2}, {"pair": "Cr–Mo", "distance_Å": 3.62, "neighbours": 2, "J_meV": 8.7}, {"pair": "Cr–Mo", "distance_Å": 3.62, "neighbours": 2, "J_meV": 3.3}, {"pair": "Cr–Mo", "distance_Å": 5.57, "neighbours": 4, "J_meV": 0.14}, {"pair": "Cr–Mo", "distance_Å": 6.23, "neighbours": 1, "J_meV": -0.8}, {"pair": "Cr–Cr", "distance_Å": 4.62, "neighbours": 4, "J_meV": -0.18}, {"pair": "Cr–Cr", "distance_Å": 5.7, "neighbours": 4, "J_meV": 0.23}, {"pair": "Cr–Cr", "distance_Å": 5.7, "neighbours": 4, "J_meV": -0.16}, {"pair": "Mo–Mo", "distance_Å": 5.7, "neighbours": 4, "J_meV": -2.0}, {"pair": "Mo–Mo", "distance_Å": 6.53, "neighbours": 2, "J_meV": -0.37}]}, "structure": {"cell": {"a": 4.62, "c": 9.352}, "sites": [["Cr", "2a", 0, 0, 0], ["Sn", "2a", 0, 0, 0.3334], ["Mo", "2a", 0, 0, 0.6665], ["O", "4c", 0.1878, 0.1878, 0.8334], ["O", "4c", 0.1976, 0.1976, 0.5047], ["O", "4c", 0.2024, 0.2024, 0.1626]], "relaxed_in": "r²SCAN+U (U = 1 eV on Cr and 2.7 eV on Mo)", "starting_structure": "a calculated one from the Alexandria database"}, "ground_state": {"method": "r²SCAN+U", "program": "dft", "energy_above_hull_meV_per_atom": 15, "magnetic_order": "ferromagnetic"}, "notes_on_the_results": {"notes": ["They are fitted to E = −Σ J e·e over pairs of unit vectors, so a positive J favours parallel spins. There are 14 couplings, out to 7.2 Å, which take in those of longer bonds. Of the couplings, 4 are too small to tell from none, and taken as none. The fit has no separate term for 2 bonds within that reach. The fit misses the energies by 0.02 meV per spin, where those energies span 40 meV per spin.", "All of one atom's couplings add up to: Cr +39.6, Mo +31.4 meV.", "In the model this order is stable against every small turn, so no spiral, canting or other order lies lower.", "With the same couplings, quantum spins that all had one S would have mean-field and Curie–Weiss temperatures (S + 1)/S times as large as these classical ones. But the model's moments differ in size, and if the real spins do too, no such factor holds.", "The remaining notes are on the crystal's structure and ground state.", "The gap depends on the magnetic order: on the k-points of the final runs in r²SCAN+U, an order with opposed spins at +1.6 meV per Cr or Mo atom has a gap about 0.4 eV wider than the given order's."]}, "run_times": {"this_property": ["r²SCAN+U single point, 14 runs (spin-polarised): from 22 s (18 atoms, 75 k-points) to 59 s (36 atoms, 24 k-points) on 4 vCPUs (AMD EPYC), summing to 9.5 min.", "r²SCAN+U single point, 7 runs (36 atoms, spin-polarised): from 16 s to 28 s (both of those: 24 k-points) on 16 vCPUs (AMD EPYC), summing to 2.3 min.", "UppASD, classical Heisenberg Monte Carlo temperature scan with the model's ground state and spin waves (4 spins and 38 couplings per cell, supercells of some thousands of spins): 34 s on 16 vCPUs (Intel Xeon).", "Together these used 83 vCPU-minutes."]}}